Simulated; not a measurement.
{"formula": "LuTaO4", "space_group": "I4_1/a", "property": "point defect", "of": {"defect": "interstitial H"}, "method": {"name": "HSE06 supercell at one k-point, with the atoms held where r²SCAN left them after a search in PBEsol, and corrected for its size", "program": "VASP 6.6.1, with our DFT code for the band gap and the permittivities, and pydefect 0.10.1 for the correction", "known_error": "Hydrogen's levels were 0.09 eV from measured ones on average in eight semiconductors, though in wide gaps it came out deep where a shallow state is also seen."}, "notes": ["Charges from +1 to −1 were calculated, in a supercell of 60 atoms whose images lie 9.7 Å apart. There, at one mean-value k-point, away from Γ, VASP relaxed ten defect structures with PBEsol, and then, with r²SCAN, the best at each charge that the defect held. A relaxation stops, often at its first step in the second functional, once it is predicted to gain under 4 meV more in the first or 8 meV in the second, and that gain is counted. One that runs out of steps may have up to 50 meV left. The size correction (after Kumagai and Oba) uses a static permittivity of 16 to 25 by axis.", "Only its likeliest places were calculated, so a lower one may have been missed. Only the nearest neighbours are listed, so longer bonds may be left out.", "In such a compound of Ta, HSE06's gap may be too wide as well as too narrow, and the levels' depths err with it.", "The remaining notes are on the crystal's structure and ground state.", "In a wide-gap oxide of Ti, V, Nb, Ta, Mo or W, the gap in r²SCAN is typically 0 to 15% below the measured edge of absorption, by our tests."], "values": {"host_band_gap_eV": 6.01, "stable_charges": [1, -1], "transition_levels": [{"charges": "+1/-1", "above_valence_band_eV": 4.1, "below_conduction_band_eV": 1.91}]}, "structure": {"origin_choice": 2, "cell": {"a": 5.134, "c": 10.794}, "sites": [["Lu", "4a", 0, 0.25, 0.125], ["Ta", "4b", 0, 0.25, 0.625], ["O", "16f", 0.1848, 0.0007, 0.2834]], "relaxed_in": "r²SCAN", "starting_structure": "a guess, made by putting other elements into another crystal's structure, and relaxing or resizing it with learned potentials"}, "ground_state": {"method": "r²SCAN", "program": "our DFT code", "energy_above_hull_meV_per_atom": 14, "magnetic_order": "none"}, "notes_on_the_results": {"notes": ["VASP then ran HSE06 on three of the defect's structures and on the perfect cell, with the atoms held. Those are the states that were stable in r²SCAN or might become so, and the hybrid hasn't tested any other charge. The valence-band top is the perfect cell's highest level, moved by r²SCAN's step from its k-point to the true top, and the gap of 6.0 eV is HSE06's by our DFT code. These values leave out spin–orbit coupling, which narrows the ground state's gap by 0.05 eV.", "As the Fermi level rises through the gap, the defect's charge goes from +1 to −1. (+1/−1) lies 4.10 eV above the valence-band top and 1.91 eV below the conduction-band bottom. It takes more than one electron at once (negative U), and there the charge 0 lies 0.98 eV higher.", "Counting from the valence-band top, the study from r²SCAN's energies, in the same gap, has (+1/−1) at 4.02 eV.", "At a charge of +1, it has 1 O at 1.00 Å. At a charge of −1, it has 2 Ta at 1.96 to 2.20 Å, 3 O at 2.12 to 2.26 Å and 1 Lu at 2.49 Å.", "The remaining notes are on the crystal's structure and ground state.", "The crystal lies 14 meV per atom above another structure of this formula, one from the Materials Project in space group P2/c."]}, "run_times": {"this_property": ["Our DFT code, r²SCAN single point (12 atoms, 75 k-points): 9 s on 4 vCPUs (Intel Xeon).", "Our DFT code, HSE06 single point with band energies (12 atoms, 32 k-points, bands at 2 k-points): 15 s on 16 vCPUs (AMD EPYC).", "Our DFT code, r²SCAN single point with band energies (12 atoms, 128 k-points, bands at 4 k-points): 12 s on 4 vCPUs (Intel Xeon).", "Our DFT code, r²SCAN DFPT Γ-point phonons, permittivity and Born charges with their ground state (12 atoms, 75 k-points, further k-points of its own for the field's response): 17 s on 16 vCPUs (AMD EPYC).", "pydefect, finite-size charge corrections, 12 runs: 2 to 3 s each on 4 vCPUs, summing to 26 s.", "Its runs, timed or not, include those on the perfect crystal, and the semilocal search for the defect's structures."]}}